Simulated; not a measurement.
{"formula": "K2AgSbS4", "space_group": "Pnn2", "property": "point defect", "of": {"defect": "Ag on Sb's site"}, "method": {"name": "r²SCAN+rVV10 supercell at one k-point, searched from several starting structures in PBEsol, corrected for its size, and set against HSE06's band edges", "program": "VASP 6.6.1, with our DFT code for the band edges and the permittivity, and pydefect 0.10.1 for the correction"}, "notes": ["Charges from +2 to −4 were calculated, in a supercell of 64 atoms whose images lie 12.9 Å apart. There, at one mean-value k-point, away from Γ, VASP relaxed 27 defect structures with PBEsol, and then, with r²SCAN+rVV10, the best at each charge that the defect held. A relaxation stops, often at its first step in the second functional, once it is predicted to gain under 4 meV more in the first or 8 meV in the second, and that gain is counted. One that runs out of steps may have up to 50 meV left. The size correction (after Kumagai and Oba) uses a static permittivity of 8.4 to 8.9 by axis.", "The remaining notes are on the crystal's structure and ground state.", "r²SCAN+rVV10 puts Cu's and Ag's filled d levels too high, so such a compound's gap is typically 0.6 to 1.1 eV too narrow, and can close."], "caution": "Some of these results are doubtful; see the notes after them.", "structure": {"cell": {"a": 10.212, "b": 10.494, "c": 7.852}, "sites": [["K", "2a", 0, 0, 0], ["K", "2b", 0, 0.5, 0.3376], ["K", "4c", 0.2548, 0.2291, 0.4994], ["Ag", "2a", 0, 0, 0.5125], ["Ag", "2b", 0, 0.5, 0.7968], ["Sb", "4c", 0.2281, 0.7742, 0.5001], ["S", "4c", 0.0449, 0.7974, 0.3196], ["S", "4c", 0.075, 0.2783, 0.8438], ["S", "4c", 0.2145, 0.9486, 0.6881], ["S", "4c", 0.2182, 0.577, 0.64]], "relaxed_in": "r²SCAN+rVV10", "starting_structure": "a measured one from the Crystallography Open Database"}, "values": {"stable_charges": null, "transition_levels": null, "formation_energy_with_fermi_level_at_valence_band_top_eV": null, "formation_energy_with_fermi_level_in_mid_gap_eV": null}, "ground_state": {"method": "r²SCAN+rVV10", "program": "our DFT code", "energy_above_hull_meV_per_atom": 2, "magnetic_order": "none"}, "notes_on_the_results": {"notes": ["The band edges are HSE06's, by our DFT code, 2.2 eV apart. Aligned by the mean electrostatic potential, HSE06's valence-band top lies 0.42 eV below r²SCAN+rVV10's, and its conduction-band bottom 0.27 eV above r²SCAN+rVV10's, whose gap is 1.51 eV with the supercell's settings. These values leave out spin–orbit coupling, which hardly changes the ground state's gap. Unless it is said below, a deep level stays put while those edges move, so its depth changes by that edge's shift.", "The defect's levels aren't settled, since at a charge of +2 a run didn't finish or didn't settle.", "The study goes on without counting those runs of the defect, so none of the numbers below is settled. That leaves no calculated state at a charge of +2, though one there may be stable. It may lie far lower, so any formation energy below may be far too high, and any charge beyond those that were calculated is a guess. As the Fermi level rises through the gap, the defect's charge goes from +1 to −1, then −2, then −3. (+1/−1) lies 1.15 eV above the valence-band top and 1.05 eV below the conduction-band bottom. It takes more than one electron at once (negative U), and there the charge 0 lies 0.15 eV higher. (−1/−2) lies 1.29 eV above the valence-band top and 0.91 eV below the conduction-band bottom. (−2/−3) lies 1.68 eV above the valence-band top and 0.52 eV below the conduction-band bottom.", "At a charge of −3, with one unpaired electron and 79% of the atoms' spin on three S and one Ag, it has 3 S at 2.38 to 2.46 Å and 1 Ag at 2.88 Å, where Sb had 4 S at 2.35 Å (of which 1 S is now 3.84 Å away), and lies 0.6 Å off the site, and one Ag atom has moved 1.1 Å towards the defect's site. At a charge of −2, it has 4 S at 2.45 Å, where Sb had 4 S at 2.35 Å. At a charge of −1, with three unpaired electrons and 75% of the atoms' spin on one Ag and four S, it has 4 S at 2.42 to 2.47 Å, where Sb had 4 S at 2.35 Å. At a charge of +1, with one unpaired electron and 70% of the atoms' spin on three S, it has 2 S at 2.36 to 2.40 Å, where Sb had 4 S at 2.35 Å (of which 3 S are now 3.15 to 4.86 Å away), and lies 2.6 Å off the site, and one S atom has moved 2.4 Å off its site, and two S have formed a bond of 2.00 Å.", "Formation energy, not settled: 2.65 eV with the Fermi level in mid-gap (1.55 eV at the valence-band top and 0.22 eV at the conduction-band bottom), under the conditions of growth that favour the defect most, with chemical potentials, counted from the elements at 0 K, of −0.15 eV for Ag and −0.84 eV for Sb, in equilibrium with solid AgS₂ (structure by analogy), solid KAg₅S₃ from the Materials Project, solid KSbS₂ from the Materials Project and solid K₃SbS₄ from the Materials Project. These energies put the crystal 2 meV per atom above its competing phases of other formulas, which is within the functional's error, so it is taken as level with them, which narrows the chemical potentials' range or fixes them.", "At a charge of 0 the defect can capture a hole from the valence-band top, which frees 1.30 eV. Its luminescence isn't settled, since its levels aren't, so these numbers are only for information. The atoms then rearrange, by 23.8 amu^½ Å in mass-weighted distance, and give 1.28 eV to phonons, so the emission peaks at 0.02 eV. Of that relaxation, 0.07 eV is the correction for the cell's size, mostly for the ions' polarisation beyond it. The motion and its forces are only those within the cell. An atom moves by 1.5 Å or more, so that distance is too long if a like site lies nearer. By the forces that set off that motion, the phonons' mean energy is 7 meV, and so the Huang–Rhys factor is 184. That makes the band 0.22 eV wide at half its height in the cold, and 0.61 eV at 300 K. The two states' parabolas cross 0.00 eV up, which is the classical barrier to capture without light. Any error in HSE06's gap passes into these energies. This capture is at the level (+1/0), 1.30 eV above the valence-band top and 0.90 eV below the conduction-band bottom. That isn't among the levels above, since the state at a charge of 0 misses being stable by 0.15 eV where it comes nearest. In that state, it has 3 S at 2.27 to 2.40 Å and 1 Ag at 2.69 Å, where Sb had 4 S at 2.35 Å (of which 1 S is now 3.31 Å away), and lies 0.7 Å off the site, and one S atom has moved 2.2 Å off its site, and two S have formed a bond of 2.05 Å.", "Where Ag has a partly filled d or f shell, its levels are less sure, since r²SCAN misplaces such a shell. The spin isn't settled, since with one unpaired electron the charge of −1 lies only about 0.15 eV higher than with three; and with two unpaired electrons the charge of −2 lies only about 0.08 eV higher than with none.", "These further numbers aren't settled. A state at a charge of +2 isn't counted, since the atoms hadn't come to rest. If it is counted, then by r²SCAN+rVV10's own states, at +2, +1, 0, −1, −2, −3 and −4, (+2/+1) lies 0.55 eV above the valence-band top. When the steps in r²SCAN+rVV10 ran out, the energy had fallen by 1.65 eV.", "Each charge's spin was chosen at a k-point that splits degenerate levels, and in PBEsol unless another came close there, so a higher one may be the true one. At a charge of +1 it has moved so far that it is really an interstitial beside a vacancy. Only the nearest neighbours are listed, so longer bonds may be left out."], "on_the_method": {"known_error": "This sort of defect wasn't checked systematically, but donors' levels deeper than 0.1 eV were 0.4 eV from measured ones on average, and anion vacancies' 0.6 eV; formation energies were 0.5 eV off for Schottky and Frenkel pairs, nearly all in halides, and a like calculation of neutral oxygen vacancies was 0.8 eV off."}}, "run_times": {"this_property": ["Our DFT code, r²SCAN single point (32 atoms, 3×3×3 k-mesh): 34 s on 4 vCPUs (AMD EPYC).", "Our DFT code, r²SCAN single point (32 atoms, 54 k-points): 22 s on 16 vCPUs (AMD EPYC).", "Our DFT code, r²SCAN single point with band energies, 3 runs (32 atoms): from 17 s (36 k-points, bands at 4 k-points) to 43 s (3×3×3 k-mesh, bands at 47 k-points) on 16 vCPUs, summing to 85 s.", "Our DFT code, HSE06 single point with band energies (32 atoms, 12 k-points, bands at 2 k-points): 3.9 min on 32 vCPUs (Intel Xeon).", "Our DFT code, r²SCAN DFPT Γ-point phonons, permittivity and Born charges with their ground state (32 atoms, 24 k-points, further k-points of its own for the field's response): 3.7 min on 16 vCPUs (AMD EPYC).", "pydefect, finite-size charge corrections, 34 runs: 2 to 3 s each on 4 vCPUs, summing to 72 s.", "Its runs, timed or not, include those on the perfect crystal, and any on an element, but not those behind its hull of competing phases."]}}